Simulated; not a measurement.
{"formula": "C8H8B2F4", "space_group": "P2_1/c", "property": "band gap", "method": {"name": "HSE06, without phonons or spin–orbit coupling, but for the values that name the coupling", "program": "dft", "known_error": ""}, "notes": ["Coordinates of k are in the reciprocal axes of the conventional cell."], "structure": {"cell": {"a": 6.247, "b": 4.76, "c": 14.021, "beta": 101.85}, "sites": [["C", "4e", 0.008, 0.2142, 0.4316], ["C", "4e", 0.1874, 0.5616, 0.0737], ["C", "4e", 0.1898, 0.1491, 0.5051], ["C", "4e", 0.3896, 0.6209, 0.149], ["H", "4e", 0.3401, 0.2327, 0.0087], ["H", "4e", 0.3605, 0.5965, 0.2226], ["H", "4e", 0.4441, 0.6628, 0.6435], ["H", "4e", 0.4777, 0.5189, 0.8595], ["B", "4e", 0.0346, 0.0428, 0.8616], ["F", "4e", 0.1191, 0.0409, 0.2131], ["F", "4e", 0.2225, 0.597, 0.3737]], "relaxed_in": "r²SCAN+rVV10", "starting_structure": "a measured one from the Crystallography Open Database"}, "values": {"band_gap_eV": 3.9, "gap_type": "direct", "valence_top_at": "zone-boundary point k = (0.5, 0, 0)", "conduction_bottom_at": "zone-boundary point k = (0.5, 0, 0)", "least_direct_gap_eV": 3.9, "band_gap_with_spin_orbit_eV": 3.9}, "ground_state": {"method": "r²SCAN+rVV10", "program": "dft", "energy_above_hull_meV_per_atom": 71, "band_gap_eV": 3.18, "magnetic_order": "none"}, "notes_on_the_results": {"notes": ["Spin–orbit coupling doesn't change the gap in r²SCAN on this structure, and so is taken not to change HSE06's.", "The remaining notes are on the crystal's structure and ground state.", "Its volume ends 8% smaller than in the measured structure from which it began. The calculation leaves out thermal and zero-point expansion."]}, "run_times": {"this_property": ["HSE06 single point with band energies (44 atoms, 12 k-points, bands at 7 k-points): 26 s on 16 vCPUs (Intel Xeon).", "r²SCAN single point (44 atoms, 24 k-points): 27 s on 4 vCPUs (Intel Xeon).", "r²SCAN single point (44 atoms, 100 k-points): 13 s on 16 vCPUs (Intel Xeon).", "r²SCAN single point with band energies, 3 runs (44 atoms, 24 k-points): from 6 s (bands at 68 k-points) to 12 s (bands at 34 k-points) on 16 vCPUs, summing to 24 s.", "r²SCAN+SOC single point with band energies (44 atoms, 24 k-points, with a search for the band edges over many further k-points): 16 s on 16 vCPUs (AMD EPYC).", "Together these used 23 vCPU-minutes.", "Of these, the runs added for a study of the band edges with spin–orbit coupling (methods run: r²SCAN, r²SCAN+SOC) used 16 vCPU-minutes.", "A calculation may also rest on runs that weren't added for it."]}}